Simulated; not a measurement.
{"formula": "Ba3Pd2Bi4", "space_group": "C2/m", "property": "relaxed structure and formation energy", "method": {"name": "r²SCAN+rVV10", "program": "dft"}, "notes": ["The values with spin–orbit coupling rest on a further run, with no atom moved. All the others leave it out.", "The hull is built from a list of measured and predicted phases of these elements, in the same method. Most of those were relaxed by a learned potential and then loosely by DFT, which in a few left the potential's cell as it was.", "In our tests the cohesive energies of 22 transition metals missed by 0.4 eV per atom on average, and a compound carries its elements' errors in proportion.", "Without spin–orbit coupling, which lowers free atoms of Tl, Pb, Bi and Po, the cohesive energy is too high.", "The states at the Fermi level are averaged over about 0.1 eV.", "A label such as Ba1 counts that element's sites, in the structure's order.", "The formation energy is relative to bcc Ba, fcc Pd (ferromagnetic in r²SCAN+rVV10, unlike the real metal; the moments lower that metal by about 10 meV per Pd atom) and rhombohedral Bi."], "structure": {"cell": {"a": 12.362, "b": 4.893, "c": 9.501, "beta": 99.08}, "sites": [["Ba", "2a", 0, 0, 0], ["Ba", "4i", 0.3879, 0, 0.302], ["Pd", "4i", 0.2891, 0, 0.5878], ["Bi", "4i", 0.0986, 0, 0.3858], ["Bi", "4i", 0.2889, 0, 0.8985]], "relaxed_in": "r²SCAN+rVV10", "before_relaxation": {"source": "a calculated one from the Alexandria database", "space_group": "C2/m", "cell": {"a": 12.592, "b": 4.954, "c": 9.648, "beta": 99.49}, "sites": [["Ba", "2a", 0, 0, 0], ["Ba", "4i", 0.3869, 0, 0.3032], ["Pd", "4i", 0.2878, 0, 0.5908], ["Bi", "4i", 0.0998, 0, 0.386], ["Bi", "4i", 0.2891, 0, 0.9003]]}}, "values": {"formation_energy_eV_per_atom": -0.839, "energy_above_hull_meV_per_atom": 45, "cohesive_energy_eV_per_atom": 3.7, "band_gap_eV": 0.0, "states_at_fermi_level_per_eV_per_atom": 0.44, "unenhanced_sommerfeld_coefficient_mJ_per_K2_per_mol_of_atoms": 1.05, "density_g_per_cm3": 8.55, "volume_Å3_per_atom": 31.53, "magnetic_order": "none", "formation_energy_with_spin_orbit_eV_per_atom": -0.831, "band_gap_with_spin_orbit_eV": 0.0, "states_at_fermi_level_with_spin_orbit_per_eV_per_atom": 0.4, "dimensions_of_bonding": 3, "is_polar": false, "nearest_neighbours_Å": {"Pd–Bi": 2.79, "Ba–Pd": 3.15, "Ba–Bi": 3.57}, "neighbours": {"Ba1": "8 Bi (4 at 3.60, 2 at 3.68 and 2 at 3.84 Å) and 4 Ba at 4.17 Å", "Ba2": "4 Pd (1 at 3.15, 2 at 3.55 and 1 at 3.97 Å), 8 Bi at 3.57 to 3.84 Å and 2 Ba at 4.17 Å", "Pd": "4 Bi (1 at 2.79, 2 at 2.80 and 1 at 2.95 Å), 2 Pd at 3.03 Å and 4 Ba (1 at 3.15, 2 at 3.55 and 1 at 3.97 Å)", "Bi1": "3 Pd (1 at 2.79 and 2 at 2.80 Å), 1 Bi at 3.51 Å and 6 Ba at 3.57 to 3.83 Å", "Bi2": "1 Pd at 2.95 Å, 2 Bi at 3.35 Å and 6 Ba (2 at 3.60, 2 at 3.62 and 2 at 3.84 Å)"}, "lowest_mixture_of_other_formulas": [{"formula": "BaPd2Bi2", "space_group": "P2_1/m", "share_of_atoms": 0.463, "formation_energy_eV_per_atom": -0.706, "structure_is_from": "the Materials Project"}, {"formula": "Ba11Bi10", "space_group": "Immm", "share_of_atoms": 0.389, "formation_energy_eV_per_atom": -1.142, "structure_is_by_analogy": true}, {"formula": "BaPdBi2", "space_group": "Cmcm", "share_of_atoms": 0.148, "formation_energy_eV_per_atom": -0.762, "structure_is_by_analogy": true}], "energy_above_that_mixture_meV_per_atom": 45}, "notes_on_the_results": {"notes": ["DFT reaches this structure both by itself and after a learned potential has taken the relaxation's first steps. No distortion of lower symmetry was looked for, except any that an order of spins or orbitals brings, so the crystal may be unstable against one.", "Another structure of this formula, one from Alexandria in space group C2/m too but with its atoms arranged differently, lies 13 meV per atom below the crystal. That structure has a formation energy of −0.853 eV per atom and 33.4 Å³ per atom, and is listed with 9 atoms in its primitive cell. On its own mesh of k-points, that structure's gap is zero in r²SCAN+rVV10.", "No lower state came from starting with parallel or opposed spins."], "on_the_method": {"known_error": "On compounds with a large volume per atom in our tests, it missed measured formation enthalpies by 0.06 eV per atom and volumes by 1.7% on average. Its competing phases and elements may have used any of our builds. Put on one zero, their energies agreed within 0.13 meV per atom in nine of ten, but about one magnetic run in fifty ended in another state."}}, "run_times": {"relaxation_and_ground_state": ["The learned potential PET-MAD, first guess at the structure, which DFT may not use (9 atoms): 17 s on 4 vCPUs (AMD EPYC).", "r²SCAN+rVV10 single point, 5 runs (9 atoms): from 11 s to 14 s (both of those: 120 k-points, light settings) on 4 vCPUs (AMD EPYC), summing to 65 s.", "r²SCAN+rVV10 single point, 8 runs: from 7 s (9 atoms, 120 k-points, spin-polarised, light settings) to 23 s (18 atoms, 72 k-points, spin-polarised, light settings) on 16 vCPUs (AMD EPYC), summing to 1.9 min.", "r²SCAN+rVV10 relaxation, 2 runs (9 atoms): 9 s (60 k-points, 4 steps) and 20 s (162 k-points, 7 steps) on 16 vCPUs (AMD EPYC).", "r²SCAN+rVV10 single point with band energies (9 atoms, 192 k-points, bands at 234 k-points): 17 s on 16 vCPUs (AMD EPYC).", "r²SCAN+rVV10 single point with density of states (9 atoms, 81 k-points, 648-point k-mesh for the density of states): 16 s on 16 vCPUs (AMD EPYC).", "r²SCAN+rVV10+SOC single point with density of states (9 atoms, 81 k-points, 648-point k-mesh for the density of states): 53 s on 16 vCPUs (AMD EPYC).", "Together these used 66 vCPU-minutes."]}}